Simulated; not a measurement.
{"material": "amorphous SiO₂/largely crystalline HfO₂ with an oxide layer of Be, at 3.6×10¹⁴ cations/cm²", "family": "thinner and thicker dipole layers between amorphous silica and largely crystalline hafnia", "design": {"dopant": "Be", "codopant": null, "share": 50, "cations": 4}, "added_cations_1e14_per_cm2": {"Be": 3.63}, "method": "Learned potentials made this structure. NEP89 quenched the two films, and PET-MAD relaxed them, and then, with every mass set to 25 u, melted the middle of the stack at 5000 K, held it at 3200 K for 4.5 ps, cooled it to 1400 K in 9 ps and then to 100 K, and relaxed it. r²SCAN at 500 eV (PAW, Γ point, dipole correction) then relaxed it for up to 12 steps, towards 0.12 eV/Å. Atoms tagged 0 stayed where the potentials put them, and those tagged 2 moved as one body. The undoped stacks' and crystalline oxides' values were calculated beforehand in the DFT code, with the same PAW files. A threshold shift is the vacuum step of a blank, which is the same stack with a layer of HfO₂, less this stack's. The blank's layer has as many cations as this one. What HSE06 adds to the blank is taken from a blank with eight. No cell was tested for whether bonds still join the silica to the hafnia.", "check_against_measurements": "At this dose the method failed its check. With La, Al and Y, mean shifts from the blank were 0.165 V off, where predicting no shift gives 0.166, though the three came out in the measured order. From the stack with no layer, which wasn't the check's zero, they were 0.05 V off. The measured values were interpolated or scaled from other doses, and the other elements and quantities are unchecked at this one. No measured shift was compared for Be.", "limits": "There is no silicon channel, gate metal or fixed charge, and the layer was put at the interface by hand. The potentials have no explicit long-range electrostatics. PET-MAD's energies favour large dipoles more than r²SCAN's do, so it probably exaggerates differences between layers. The slab's free faces can set its gap. The melt's height is fixed by an assumed volume for each oxide, which the added thickness mostly repeats.", "note": "This is one small glass. Its step scatters from glass to glass by 0.6 to 1.2 V, depending on the layer, so only the mean of many is a prediction. A state's shares are as the DFT code divides it among the atoms, and another division would give other shares.", "zero_of_the_shifts": "The blank only adds HfO₂ to HfO₂, which should shift nothing, yet its vacuum step lies 0.21 ± 0.05 V from that of the stack with no layer, for an unknown cause. So the zero of these shifts is unsure by about that much, and those from the blank were mostly more negative than the measured ones.", "threshold_shift_of_all_cells_V": {"mean": 0.007, "standard_error": 0.064, "cells": 128, "mean_from_the_stack_with_no_layer": 0.22}, "r2SCAN": {"vacuum_step_hafnia_less_silica_eV": -1.402, "slab_gap_eV": 4.151, "highest_filled_state_shares": {"Si": 0.02, "O": 0.93, "Hf": 0.03, "Be": 0.02}, "lowest_empty_state_shares": {"Si": 0.0, "O": 0.39, "Hf": 0.61, "Be": 0.0}, "threshold_shift_V": -0.291, "largest_force_left_eV_per_angstrom": 0.104, "dopants": {"Be": {"effective_coordination_number": 3.07, "oxygen_bond_angstrom": 1.568, "share_of_its_oxygens_on_Si": 0.38, "share_of_its_oxygens_on_Hf": 0.75}}, "Si_O_Si_bridges": 45, "oxygens_on_one_Si": 6, "O_O_bonds": 0}, "structure_from_the_learned_potentials": {"cell_angstrom": [10.5, 10.5, 27.0], "elements": "Si Si O O O Si O Si Si O O Si O O Si O O O O O O Si O O Si Si Si Si O O O Si O O O O Si O Si O O O O O Si O O O Si O O Si O Si O O Si O O O Si O Si O O O O O Si O Si O Hf O Hf O O O O O O O O O Hf Hf Hf Hf O O O O O O O Hf Hf Hf O O O O O Hf Hf O O O O Hf O Hf O O O Hf O Hf Hf O Hf O O Hf O O O O Hf Hf Hf O Hf O O O O O Hf O Hf O O O O O Be Be Be O O Be", "tags": "11010011101110000100101101000010011000100000001101111100010111110011101111111111112121212122211211222122222122221212212212121221212111212111122211111111", "positions_angstrom": [[0.348, 5.353, 13.925], [5.753, 7.543, 9.507], [6.332, 1.3, 5.184], [3.658, 4.367, 11.605], [5.314, 8.679, 8.392], [4.929, 1.329, 6.038], [4.449, 1.863, 11.604], [7.583, 3.553, 10.43], [2.331, 9.332, 13.134], [9.841, 3.925, 6.912], [7.728, 1.943, 10.412], [8.725, 1.193, 11.432], [1.174, 3.365, 11.412], [1.359, 10.039, 5.431], [8.41, 9.022, 7.379], [3.289, 8.158, 5.611], [5.456, 6.79, 6.408], [6.092, 3.861, 11.015], [3.045, 9.826, 7.624], [9.927, 9.384, 6.95], [4.499, 6.64, 9.999], [8.284, 3.799, 7.373], [2.298, 1.468, 10.006], [1.943, 10.119, 14.544], [10.483, 0.13, 6.076], [10.006, 8.083, 12.912], [7.74, 1.018, 5.959], [6.879, 6.454, 7.102], [4.402, 2.863, 6.118], [0.426, 1.409, 6.946], [10.258, 1.21, 10.863], [3.821, 6.833, 6.39], [3.861, 0.31, 5.348], [7.891, 2.462, 16.03], [9.849, 4.017, 13.96], [8.003, 7.577, 6.774], [0.567, 2.962, 7.338], [3.082, 6.84, 7.869], [0.903, 2.215, 10.316], [7.867, 2.301, 6.945], [8.279, 9.181, 8.971], [9.19, 0.723, 5.205], [6.716, 6.516, 8.722], [3.444, 5.372, 5.764], [4.472, 10.071, 8.397], [1.948, 3.514, 6.763], [8.662, 1.944, 12.871], [4.29, 10.356, 9.972], [2.856, 9.693, 5.994], [9.899, 6.59, 13.555], [8.642, 4.167, 11.512], [3.413, 5.817, 9.087], [6.642, 8.167, 10.716], [8.534, 3.576, 13.04], [8.104, 3.951, 8.965], [0.556, 2.949, 8.956], [3.469, 4.04, 6.714], [2.532, 2.569, 14.576], [7.447, 10.14, 6.741], [9.444, 9.054, 14.076], [4.867, 3.391, 11.996], [2.606, 0.019, 12.071], [2.101, 4.686, 11.476], [1.548, 5.386, 12.834], [3.98, 4.497, 8.219], [5.157, 0.792, 7.572], [2.122, 5.516, 10.052], [8.123, 10.215, 11.473], [3.433, 0.818, 10.934], [7.414, 4.981, 6.677], [8.121, 8.864, 10.598], [9.268, 8.031, 11.431], [7.658, 6.376, 17.615], [7.98, 10.174, 16.785], [7.52, 1.448, 17.632], [7.264, 4.106, 13.766], [7.692, 7.739, 16.139], [0.702, 7.807, 16.077], [4.072, 8.302, 16.328], [1.115, 8.397, 12.673], [7.817, 5.145, 15.988], [9.394, 2.386, 18.119], [2.417, 9.568, 21.807], [5.791, 5.527, 17.279], [2.415, 2.884, 20.281], [2.468, 3.955, 16.151], [5.915, 8.132, 20.287], [9.4, 8.895, 16.086], [4.165, 6.729, 19.801], [5.995, 2.686, 18.243], [9.417, 9.564, 21.812], [7.665, 9.251, 19.994], [2.415, 1.508, 21.754], [9.433, 7.823, 18.075], [4.214, 0.828, 14.408], [4.167, 0.218, 21.379], [2.193, 9.163, 16.51], [9.309, 3.792, 16.26], [2.416, 6.758, 21.757], [0.666, 9.251, 19.991], [0.668, 6.73, 19.8], [4.942, 3.439, 13.616], [0.665, 4.001, 19.989], [5.916, 2.884, 20.282], [7.667, 0.217, 21.38], [2.413, 4.316, 21.808], [7.664, 6.731, 19.801], [0.83, 5.242, 15.482], [4.164, 1.48, 19.798], [7.666, 5.468, 21.38], [0.668, 1.479, 19.796], [9.416, 2.883, 20.281], [9.546, 5.206, 17.764], [5.917, 4.312, 21.811], [5.642, 0.319, 17.318], [4.165, 5.468, 21.382], [7.667, 1.479, 19.797], [6.15, 9.063, 16.493], [0.666, 5.467, 21.379], [9.416, 6.754, 21.754], [0.808, 1.466, 17.696], [4.166, 4.002, 19.993], [2.282, 7.963, 18.163], [9.416, 8.133, 20.285], [2.693, 0.402, 17.333], [4.169, 9.254, 19.99], [9.416, 1.503, 21.75], [3.769, 5.445, 15.75], [2.417, 8.134, 20.284], [4.286, 1.731, 17.674], [0.667, 0.218, 21.377], [5.623, 6.483, 14.161], [4.068, 6.544, 17.488], [0.616, 2.8, 16.279], [5.915, 9.562, 21.816], [5.904, 9.153, 14.492], [9.416, 4.314, 21.809], [2.475, 2.781, 18.079], [5.89, 4.852, 15.1], [0.267, 10.243, 16.881], [0.622, 6.506, 17.683], [5.917, 1.502, 21.749], [7.666, 4.002, 19.991], [5.913, 6.753, 21.756], [3.818, 8.717, 13.414], [5.968, 7.883, 18.151], [5.114, 7.856, 13.975], [4.734, 9.985, 14.028], [4.189, 2.433, 14.568], [2.313, 5.397, 17.773], [4.434, 2.979, 16.104], [2.667, 1.053, 14.459]]}, "structure_after_r2SCAN": {"cell_angstrom": [10.5, 10.5, 27.0], "elements": "Si Si O O O Si O Si Si O O Si O O Si O O O O O O Si O O Si Si Si Si O O O Si O O O O Si O Si O O O O O Si O O O Si O O Si O Si O O Si O O O Si O Si O O O O O Si O Si O Hf O Hf O O O O O O O O O Hf Hf Hf Hf O O O O O O O Hf Hf Hf O O O O O Hf Hf O O O O Hf O Hf O O O Hf O Hf Hf O Hf O O Hf O O O O Hf Hf Hf O Hf O O O O O Hf O Hf O O O O O Be Be Be O O Be", "tags": "11010011101110000100101101000010011000100000001101111100010111110011101111111111112121212122211211222122222122221212212212121221212111212111122211111111", "positions_angstrom": [[0.524, 5.328, 13.847], [5.764, 7.549, 9.509], [6.332, 1.3, 5.184], [3.758, 4.34, 11.418], [5.314, 8.679, 8.392], [4.929, 1.329, 6.038], [4.58, 1.882, 11.472], [7.702, 3.516, 10.432], [2.542, 9.258, 12.937], [9.841, 3.925, 6.912], [7.834, 1.905, 10.422], [8.857, 1.117, 11.392], [1.271, 3.305, 11.393], [1.359, 10.039, 5.431], [8.41, 9.022, 7.379], [3.289, 8.158, 5.611], [5.456, 6.79, 6.408], [6.225, 3.896, 10.963], [3.045, 9.826, 7.624], [9.927, 9.384, 6.95], [4.498, 6.658, 10.0], [8.284, 3.799, 7.373], [2.396, 1.5, 9.909], [2.228, 9.984, 14.391], [10.483, 0.13, 6.076], [10.215, 8.043, 12.742], [7.74, 1.018, 5.959], [6.879, 6.454, 7.102], [4.402, 2.863, 6.118], [0.426, 1.409, 6.946], [10.371, 1.111, 10.773], [3.821, 6.833, 6.39], [3.861, 0.31, 5.348], [8.203, 2.348, 15.826], [10.04, 3.987, 13.879], [8.003, 7.577, 6.774], [0.567, 2.962, 7.338], [3.082, 6.84, 7.869], [0.976, 2.18, 10.271], [7.867, 2.301, 6.945], [8.279, 9.181, 8.971], [9.19, 0.723, 5.205], [6.716, 6.516, 8.722], [3.444, 5.372, 5.764], [4.472, 10.071, 8.397], [1.948, 3.514, 6.763], [8.91, 1.863, 12.828], [4.33, 10.316, 9.973], [2.856, 9.693, 5.994], [10.097, 6.562, 13.423], [8.829, 4.093, 11.46], [3.425, 5.821, 9.081], [6.678, 8.142, 10.724], [8.741, 3.483, 12.978], [8.104, 3.951, 8.965], [0.556, 2.949, 8.956], [3.469, 4.04, 6.714], [2.762, 2.446, 14.424], [7.447, 10.14, 6.741], [9.731, 9.05, 13.896], [4.977, 3.407, 11.871], [2.684, 0.103, 12.029], [2.19, 4.636, 11.403], [1.754, 5.325, 12.803], [3.98, 4.497, 8.219], [5.157, 0.792, 7.572], [2.116, 5.51, 10.017], [8.202, 10.165, 11.469], [3.513, 0.862, 10.865], [7.414, 4.981, 6.677], [8.168, 8.823, 10.581], [9.381, 7.989, 11.318], [7.934, 6.316, 17.4], [8.25, 10.065, 16.59], [7.799, 1.341, 17.408], [7.427, 3.949, 13.66], [7.996, 7.65, 15.894], [0.998, 7.746, 15.87], [4.352, 8.234, 16.091], [1.328, 8.327, 12.443], [8.065, 5.038, 15.83], [9.676, 2.307, 17.917], [2.717, 9.466, 21.581], [6.041, 5.46, 17.084], [2.715, 2.782, 20.056], [2.737, 3.874, 15.98], [6.215, 8.031, 20.062], [9.697, 8.831, 15.901], [4.466, 6.628, 19.576], [6.285, 2.583, 18.019], [9.717, 9.462, 21.586], [7.965, 9.15, 19.769], [2.715, 1.406, 21.528], [9.728, 7.752, 17.851], [4.484, 0.768, 14.172], [4.468, 0.117, 21.153], [2.486, 9.09, 16.319], [9.573, 3.713, 16.146], [2.716, 6.656, 21.531], [0.966, 9.149, 19.766], [0.968, 6.628, 19.575], [5.055, 3.467, 13.477], [0.965, 3.899, 19.763], [6.216, 2.783, 20.056], [7.967, 0.115, 21.154], [2.713, 4.214, 21.582], [7.964, 6.63, 19.575], [1.019, 5.213, 15.398], [4.464, 1.378, 19.572], [7.966, 5.366, 21.155], [0.968, 1.378, 19.57], [9.716, 2.782, 20.056], [9.801, 5.148, 17.621], [6.217, 4.211, 21.585], [5.919, 0.241, 17.014], [4.465, 5.366, 21.157], [7.967, 1.378, 19.571], [6.443, 8.97, 16.223], [0.966, 5.365, 21.154], [9.716, 6.653, 21.529], [1.102, 1.392, 17.484], [4.466, 3.9, 19.768], [2.582, 7.863, 17.948], [9.716, 8.032, 20.06], [2.97, 0.326, 17.144], [4.469, 9.152, 19.764], [9.716, 1.402, 21.524], [4.002, 5.398, 15.55], [2.717, 8.032, 20.059], [4.582, 1.632, 17.452], [0.967, 0.117, 21.152], [5.881, 6.436, 13.981], [4.328, 6.486, 17.276], [0.894, 2.761, 16.109], [6.215, 9.46, 21.59], [6.156, 9.088, 14.219], [9.716, 4.212, 21.583], [2.774, 2.701, 17.865], [6.098, 4.804, 14.939], [0.55, 10.182, 16.681], [0.902, 6.413, 17.455], [6.217, 1.4, 21.523], [7.966, 3.9, 19.766], [6.213, 6.651, 21.531], [4.066, 8.678, 13.095], [6.263, 7.822, 17.912], [5.374, 7.799, 13.705], [4.998, 9.934, 13.753], [4.404, 2.363, 14.398], [2.594, 5.308, 17.592], [4.692, 2.926, 15.913], [2.925, 0.944, 14.207]]}, "run_times": ["melt and quench of 2 cells with the learned potential PET-MAD, 64 runs (152 atoms): 2,042 to 4,110 s each on 4 vCPUs (AMD EPYC, Intel Xeon).", "r²SCAN relaxation, 128 runs (152 atoms): 95 to 919 s each on 16 vCPUs (AMD EPYC, Intel Xeon).", "HSE06 single point, 4 runs (152 atoms): 384 to 696 s each on 16 vCPUs (AMD EPYC, Intel Xeon)."]}